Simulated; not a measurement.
{"formula": "Sr4SbAsO", "space_group": "I4mm", "property": "point defect", "of": {"defect": "N on O's site"}, "method": {"name": "r²SCAN+rVV10 supercell at one k-point, searched from several starting structures in PBEsol, relaxed in VASP, given its energies by single points in our DFT code, corrected for its size, and set against HSE06's band edges", "program": "VASP 6.6.1 for the supercells' structures, with our DFT code for their energies, our DFT code for the band edges and the permittivity, and pydefect 0.10.1 for the correction", "known_error": "Twenty-four acceptors' levels were 0.26 eV from measured ones on average, and mostly too deep, and localised holes were up to 0.8 eV too deep; formation energies were 0.5 eV off for Schottky and Frenkel pairs, nearly all in halides, and a like calculation of neutral oxygen vacancies was 0.8 eV off. All those tests but the oxygen vacancies' had VASP's energies for the supercells, and not our DFT code's. The cells weren't relaxed again in our DFT code, which would usually change the energies only slightly. A capture's relaxation and emission peak are more sensitive to that."}, "notes": ["Charges from +1 to −1 were calculated, in a supercell of 56 atoms whose images lie 9.7 Å apart. There, at one mean-value k-point, away from Γ, VASP relaxed eleven defect structures with PBEsol, and then, with r²SCAN+rVV10, the best at each charge that the defect held. A relaxation stops, often at its first step in the second functional, once it is predicted to gain under 4 meV more in the first or 8 meV in the second, and that gain is counted. One that runs out of steps may have up to 50 meV left. The size correction (after Kumagai and Oba) uses a static permittivity of 14 to 21 by axis.", "Only the nearest neighbours are listed, so longer bonds may be left out.", "The remaining notes are on the crystal's structure and ground state.", "The gap in r²SCAN+rVV10 is typically 20 to 30% too narrow, by our tests.", "With spin–orbit coupling a gap in r²SCAN+rVV10 is usually too narrow, so it needn't be nearer the real one than the gap without."], "caution": "Some of these results are doubtful; see the notes after them.", "structure": {"cell": {"a": 4.871, "c": 17.063}, "sites": [["Sr", "2a", 0, 0, 0], ["Sr", "2a", 0, 0, 0.3498], ["Sr", "4b", 0, 0.5, 0.1608], ["Sb", "2a", 0, 0, 0.8039], ["As", "2a", 0, 0, 0.5317], ["O", "2a", 0, 0, 0.1465]], "relaxed_in": "r²SCAN+rVV10", "starting_structure": "a calculated one, made by putting other elements into a structure from the Materials Project or the Crystallography Open Database and relaxing it with the learned potential PET-OMat"}, "values": {"host_band_gap_eV": 1.74, "stable_charges": [0, -1], "further_charges_may_be_stable": true, "transition_levels": [{"charges": "0/-1", "above_valence_band_eV": 0.31, "below_conduction_band_eV": 1.43, "kind": "hole localised at the defect"}], "formation_energy_with_fermi_level_at_valence_band_top_eV": {"0": 0.92, "-1": 1.23}, "formation_energy_with_fermi_level_in_mid_gap_eV": 0.36, "growth_for_these_energies": {"favours_the_defect": "most", "chemical_potentials_from_elements_at_0_K_eV": {"N": -1.03, "O": -5.36}, "in_equilibrium_with": ["N₂ gas at 1000 K and 1 bar", "solid Sr₄Sb₂O from the Materials Project", "solid Sr₃As₂ (structure by analogy)", "solid Sr₃SbN from the Materials Project"]}, "unpaired_electrons": {"0": 1, "-1": 0}, "capture_of_a_carrier": {"charge_before": 0, "captures": "electron", "zero_phonon_line_eV": 1.43, "relaxation_energy_eV": 0.29, "mean_phonon_energy_meV": 23, "huang_rhys_factor": 12.9, "classical_barrier_to_nonradiative_capture_eV": 1.11, "emission_peak_if_radiative_eV": 1.14, "emission_width_at_300_K_eV": 0.3}}, "ground_state": {"method": "r²SCAN+rVV10", "program": "our DFT code", "energy_above_hull_meV_per_atom": 0, "magnetic_order": "none"}, "notes_on_the_results": {"notes": ["Aligned by the mean electrostatic potential, HSE06's valence-band top lies 0.21 eV below r²SCAN+rVV10's, and its conduction-band bottom 0.09 eV above r²SCAN+rVV10's, whose gap is 1.44 eV with the supercell's settings. These values leave out spin–orbit coupling, which narrows the ground state's gap by 0.13 eV. Unless it is said below, a deep level stays put while those edges move, so its depth changes by that edge's shift.", "The formation energies and levels are from single points in our DFT code with r²SCAN+rVV10, at the same k-point, on the structures that VASP relaxed: the perfect cell's and the defect's at charges of +1, 0 and −1, and also as the trapped hole distorts it. The elements' energies are our DFT code's too, as the chemical potentials are. The structures, the spins, the orbitals that decide which states count and the relaxation that follows a capture are VASP's. So are r²SCAN's own gap and band edges above.", "At the level (0/−1) the hole is localised on a single N (one with 6 Sr neighbours). Its energy is taken from the orbital that it empties, in the distorted cell with that orbital filled, since r²SCAN would spread it out, and moves with the valence-band top from r²SCAN to HSE06. It isn't known whether the defect can turn positive, since no starting structure put a second hole into the first one's distortion.", "At a charge of −1, it has 5 Sr at 2.43 to 2.51 Å, where O had 5 Sr at 2.45 to 2.50 Å. At a charge of 0 the defect has the localised hole. 57% of its orbital is on one N. The N's 6 bonds to Sr, of 2.43 to 3.11 Å, lengthen by between 0.03 and 0.15 Å.", "At a charge of 0 the defect can capture an electron from the conduction-band bottom, which frees 1.43 eV. The atoms then move, by 2.2 amu^½ Å in mass-weighted distance, and give 0.29 eV to phonons, so the emission peaks at 1.14 eV. Of that relaxation, 0.13 eV is the correction for the cell's size, mostly for the ions' polarisation beyond it. The motion and its forces are only those within the cell. By the forces that set off that motion, the phonons' mean energy is 23 meV, and so the Huang–Rhys factor is 13. That makes the band 0.19 eV wide at half its height in the cold, and 0.30 eV at 300 K. The two states' parabolas cross 1.1 eV up, which is the classical barrier to capture without light. Any error in HSE06's gap passes into these energies. Stiff modes rule the phonons' mean energy, so the Huang–Rhys factor is a lower bound. In our tests in GaN, this method's emission peaks were 0.15 to 0.9 eV too low.", "With the Fermi level at the valence-band top, the formation energy is 4.97 eV at a charge of +1. By these runs that charge is never stable, and in a larger cell the defect may not keep it.", "N₂ and O₂ are taken as no richer than at 1000 K and 1 bar, and all else is at 0 K. With the Fermi level less than 0.51 eV below the conduction-band bottom its energy is below zero, so it would form until it had pushed the Fermi level back."]}, "run_times": {"this_property": ["Our DFT code, r²SCAN single point, 2 runs (7 atoms): 9 s (75 k-points) and 14 s (243 k-points) on 4 vCPUs (AMD EPYC).", "Our DFT code, r²SCAN single point with band energies, 6 runs (7 atoms, 75 k-points): from 7 s (bands at 6 k-points) to 19 s (bands at 50 k-points) on 4 vCPUs (AMD EPYC), summing to 62 s.", "Our DFT code, HSE06 single point (7 atoms, 72 k-points): 33 s on 16 vCPUs (AMD EPYC).", "Our DFT code, r²SCAN single point with band energies (7 atoms, 147 k-points, bands at 4 k-points): 13 s on 4 vCPUs (Intel Xeon).", "Our DFT code, r²SCAN DFPT Γ-point phonons, permittivity and Born charges with their ground state (7 atoms, 72 k-points, 576-point k-mesh for the density and further k-points of its own for the field's response): 1.9 min on 16 vCPUs (Intel Xeon).", "pydefect, finite-size charge corrections, 18 runs: 2 to 6 s each on 4 vCPUs (AMD EPYC), summing to 54 s.", "Our DFT code, r²SCAN+rVV10 single point, 5 runs (56 atoms, 1 k-point): from 32 s (charged cell) to 94 s (spin-polarised) on 4 vCPUs (Intel Xeon), summing to 4.1 min.", "Our DFT code, r²SCAN+rVV10 single point with band energies, 2 runs (7 atoms, 147 k-points): 11 s (bands at 18 k-points) and 13 s (bands at 4 k-points) on 4 vCPUs (Intel Xeon).", "Its runs, timed or not, include those on the perfect crystal, and any on an element, but not those behind its hull of competing phases."]}}